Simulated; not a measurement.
{"formula": "C10H10O6", "space_group": "P-1", "property": "effective masses", "method": {"name": "r²SCAN+rVV10 without spin–orbit coupling or phonons, as the bare bands' conductivity masses, averaged over each edge's carriers at 300 K", "program": "The DFT code and BoltzTraP2 26.3.1"}, "notes": ["A carrier's mass is the harmonic mean over directions.", "The distance to the next band is the least at one k-point, among the states within 0.1 eV of the edge.", "Coordinates of k are in the reciprocal axes of the conventional cell.", "The remaining notes are on the crystal's structure and ground state.", "In a crystal of molecules, the gap in r²SCAN+rVV10 was typically 35 to 45% narrower than by G₀W₀ in our tests."], "caution": "Some of these results are doubtful; see the notes after them.", "values": {"electron_mass_mₑ": 2.2, "electron_masses_by_direction_mₑ": {"along b": 1.2, "at 17° from a": 2.3, "at 6° from the normal to the ab plane": 7.2}, "electron_density_of_states_mass_mₑ": 4.1, "effective_density_of_conduction_states_at_300_K_per_cm3": 2.1e+20, "conduction_bottom_at": "zone-boundary point k = (0, 0, 0.5)", "distance_to_the_next_conduction_band_eV": 0.28, "hole_mass_mₑ": 12, "hole_masses_by_direction_mₑ": {"at 20° from c": 6.0, "at 18° from [1−11]": 17, "at 19° from the normal to the ac plane": 42}, "hole_density_of_states_mass_mₑ": 11, "effective_density_of_valence_states_at_300_K_per_cm3": 9.1e+20, "valence_top_at": "Γ", "distance_to_the_next_valence_band_eV": 1.08}, "structure": {"cell": {"a": 6.318, "b": 6.768, "c": 6.662, "alpha": 103.05, "beta": 115.58, "gamma": 107.34}, "sites": [["C", "2i", 0.0269, 0.2081, 0.1295], ["C", "2i", 0.0692, 0.2988, 0.6593], ["C", "2i", 0.1485, 0.5377, 0.8145], ["C", "2i", 0.2169, 0.9558, 0.0752], ["C", "2i", 0.2429, 0.1628, 0.2045], ["H", "2i", 0.2176, 0.0919, 0.6262], ["H", "2i", 0.2329, 0.5557, 1.0039], ["H", "2i", 0.304, 0.6539, 0.8054], ["H", "2i", 0.3882, 0.9259, 0.139], ["H", "2i", 0.4318, 0.2889, 0.3655], ["O", "2i", 0.0718, 0.4183, 0.2665], ["O", "2i", 0.158, 0.8396, 0.5015], ["O", "2i", 0.2728, 0.2574, 0.7211]], "relaxed_in": "r²SCAN+rVV10", "starting_structure": "a measured one from the Crystallography Open Database"}, "ground_state": {"method": "r²SCAN+rVV10", "program": "dft", "energy_above_hull_meV_per_atom": 212, "magnetic_order": "none"}, "notes_on_the_results": {"notes": ["The remaining notes are on the crystal's structure and ground state.", "Its volume ends 8% smaller than in the measured structure from which it began. The calculation leaves out thermal and zero-point expansion."], "on_the_method": {"known_error": "We have no test on crystals of molecules or on bands as narrow as its holes', whose masses depend strongly on the functional, and whose real carriers often hop as small polarons."}}, "run_times": {"this_property": ["r²SCAN+rVV10 single point with band energies, 5 runs (26 atoms, 4×4×4 k-mesh): from 6 s (bands at 128 k-points) to 27 s (bands at 320 k-points) on 16 vCPUs, summing to 70 s.", "BoltzTraP2, band interpolation and Boltzmann transport (26 atoms, 3 bands, 660 irreducible k-points): 7 s on 4 vCPUs (Intel Xeon).", "Together these used 19 vCPU-minutes."]}}